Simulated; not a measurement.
{"formula": "NbVSn", "space_group": "I4mm", "property": "orbital make-up of the electronic states", "method": {"name": "r²SCAN, with Löwdin's projections of the states", "program": "our DFT code", "known_error": "In our tests on 61 crystals, our DFT code and VASP agreed within 0.05 eV on a centre and 1 point on a share nine times in ten, but another choice of orbitals often changes a share by 10 to 60% of itself, and typically moves a centre by 0.1 eV, or by 0.3 for an early metal's d and 0.7 for a metal's p."}, "notes": ["Our DFT code projects the states on free atoms' orbitals, made orthogonal by Löwdin's method, and our own script averages over energy, so counts and shares are approximate.", "A shell's centre is the mean energy of the middle 80% of its filled states, over all its element's atoms, and its marks are the means around their 10% and 90% points. Its count includes its share of the bonds, so a formally empty shell has one too.", "Energies are from the Fermi level, and states are counted down to −17 eV. A shell may have gaps between its marks, so its centre is a mean and needn't be a level. Weight in a distant band can pull a mark far out, and the centre too.", "Densities of states are of both spins, and are converged to about 5%, except beside narrow peaks and in dips. Those at the Fermi level are averaged over about 0.1 eV, so beside a steep edge they take in its tail.", "The rest of the states lies in shells that aren't named, such as most elements' outer s, or in no orbital, as between the atoms. Most metals' empty p shells aren't projected on, so their neighbours' counts and shares take in part of that weight.", "These states are calculated without spin–orbit coupling, which would split Sn 5p."], "caution": "The crystal's structure or ground state is in some doubt; see the notes after the results.", "values": {"filled_shells": {"Nb 4d": {"electrons_per_atom": 4.5, "centre_eV": -2.07, "lower_mark_eV": -5.0, "upper_mark_eV": -0.6}, "V 3d": {"electrons_per_atom": 3.9, "centre_eV": -1.55, "lower_mark_eV": -3.5, "upper_mark_eV": -0.5}, "Sn 5s": {"electrons_per_atom": 1.3, "centre_eV": -8.4, "lower_mark_eV": -10.0, "upper_mark_eV": -4.6}, "Sn 5p": {"electrons_per_atom": 2.8, "centre_eV": -3.53, "lower_mark_eV": -6.1, "upper_mark_eV": -1.3}}, "states_at_the_fermi_level_per_eV_per_atom": 0.43, "mean_states_per_eV_per_atom_in_ranges_from_the_fermi_level": {"−1.5 to 0 eV": 1.0, "−0.3 to 0 eV": 0.45, "0 to 0.3 eV": 0.55, "0 to 1.5 eV": 0.83}, "shares_at_the_fermi_level_percent": {"V 3d": 47, "Nb 4d": 42, "Sn 5p": 5, "Sn 5s": 1, "the rest": 5}, "states_at_the_fermi_level_per_eV_per_atom_of_its_element": {"Nb 4d": 0.54, "V 3d": 0.6, "Sn 5s": 0.012, "Sn 5p": 0.067}}, "structure": {"cell": {"a": 3.417, "c": 9.026}, "sites": [["Nb", "2a", 0, 0, 0], ["V", "2a", 0, 0, 0.3567], ["Sn", "2a", 0, 0, 0.6828]], "relaxed_in": "r²SCAN", "starting_structure": "a calculated one from the Alexandria database"}, "ground_state": {"method": "r²SCAN", "program": "our DFT code", "energy_above_hull_meV_per_atom": 87, "magnetic_order": "ferromagnetic", "kind_of_order_is_decided_in_this_method": false}, "notes_on_the_results": {"notes": ["Within 1.5 eV of the Fermi level the density of states, per eV and atom and averaged over about 0.1 eV, is highest (1.71) at −1.30 eV. It stays above half of that from −2.03 to −0.53 eV, which reaches beyond those 1.5 eV. Within 1.5 eV of the Fermi level it is lowest (0.40) at −0.10 eV.", "The remaining notes are on the crystal's structure and ground state.", "The magnetic order is undecided, since the lowest states are too close to rank with confidence. DFT often gives a metal weak moments that the real one lacks, so this one's may not be real."]}, "run_times": {"this_property": ["Our DFT code, r²SCAN single point with density of states (3 atoms, 11×11×11 k-mesh, 21×21×21 k-mesh for the density of states, spin-polarised): 25 s on 16 vCPUs (AMD EPYC)."]}}